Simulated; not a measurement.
{"material": "amorphous La₀.₆Al₀.₄O₀.₉₁N₀.₃₉ on 4H-SiC", "family": "amorphous insulators on GaN and silicon carbide", "design": {"channel": "4H-SiC", "host": "La", "guest": "Al", "share": 0.4, "nitrogen": 0.3}, "what": "one periodic stack of amorphous La₀.₆Al₀.₄O₀.₉₁N₀.₃₉ and 4H-SiC(0001), with two interfaces", "formula": "Al18La27C120H24N21O48Si120", "method": "Quenched from the melt with the learned potential PET-MAD, and partly relaxed in r²SCAN with the channel's inner planes held. The barriers use this stack's line-up, HSE06 edges for the channel, and dielectric-dependent PBE0 edges for the vibrating glass. The channel is two mirrored halves, whose backs are capped with hydrogen and face each other across a gap.", "check_against_measurements": {"summary": "Barriers for holes were compared with 18 photoemission values from three groups, mostly of simple oxides on GaN. A change of insulator within one group's values was 0.63 eV off, against 1.03 eV for predicting no change, but among the metal oxides alone it was hardly better than predicting no change. Barriers for electrons failed the same check (1.6 eV off, no better than no change), and oxynitrides, the interface's own dipole and the other properties are unchecked.", "properties": {"barrier for holes": {"bar": "missed, with an error in a change of 0.63 eV, where 0.5 was allowed and predicting no change gives 1.03", "least_change_taken_as_resolved": "0.65 eV"}}, "failed": {"barrier for electrons": "an error in a change of 1.63 eV, against a bar of 0.50 and 1.60 for predicting no change"}}, "known_limit": "Against 12 measured cases on GaN and SiC, ten of this method's conduction edges were within about 0.8 eV, as often high as low. MgO's was about 3 eV too low, and that of an oxide of Al and Ti 1.5 eV too high. So a change in the barrier for electrons between insulators was no better than predicting none.", "caveats": ["By our own rule, a cell is partly crystallised if its cations' strongest Bragg peak is over half a perfect crystal's. Glassy ones have 0.15 to 0.4 of it, and some lie between.", "The hybrid's gaps of these glasses can miss those of real films by about 2 eV either way. Silica's is 9.9 eV against a measured 8.9 (Afanas'ev and Stesmans, 2000), and MgO's barriers on GaN are 2.3 eV for holes and 0.1 for electrons, against a measured 1.2 and 2.8 (Supardan and colleagues, 2019)."], "quench_ps": 13.8, "partly_crystallised": false, "strongest_bragg_peak_of_the_cations": 0.298, "barriers_ev": {"electrons": 0.272, "holes": 0.452}, "r2scan_gap_at_one_k_point_ev": 1.012, "largest_force_left_ev_angstrom": 0.119, "structure_from_learned_potential": {"lattice_angstrom": [[9.228, 5.328, 0.0], [-9.228, 5.328, 0.0], [0.0, 0.0, 47.636]], "sites_fractional": [["Si", 0.0004, 0.5071, 0.5765], ["Si", 0.164, 0.8353, 0.5746], ["Si", 0.9991, 0.0025, 0.5774], ["Si", 0.1648, 0.3358, 0.5652], ["Si", 0.3277, 0.6661, 0.5733], ["Si", 0.3405, 0.1725, 0.5766], ["Si", 0.5005, 0.5008, 0.5761], ["Si", 0.6648, 0.8347, 0.5761], ["Si", 0.4985, 0.0001, 0.5766], ["Si", 0.6687, 0.3344, 0.5753], ["Si", 0.8305, 0.669, 0.5758], ["Si", 0.8324, 0.1675, 0.5794], ["C", 0.1641, 0.669, 0.5614], ["C", 0.3325, 0.0029, 0.5624], ["C", 0.1678, 0.168, 0.5629], ["C", 0.334, 0.5021, 0.5613], ["C", 0.4977, 0.8333, 0.5618], ["C", 0.5007, 0.3359, 0.5616], ["C", 0.6649, 0.6681, 0.5621], ["C", 0.834, 0.0031, 0.5638], ["C", 0.6679, 0.1654, 0.5631], ["C", 0.8351, 0.5043, 0.5622], ["C", 0.9979, 0.8364, 0.5627], ["C", 0.9965, 0.3359, 0.5631], ["Si", 0.1658, 0.6675, 0.5221], ["Si", 0.334, 0.001, 0.5228], ["Si", 0.167, 0.1656, 0.522], ["Si", 0.335, 0.5012, 0.5213], ["Si", 0.5001, 0.8341, 0.5226], ["Si", 0.5004, 0.3336, 0.5226], ["Si", 0.6665, 0.6667, 0.5227], ["Si", 0.8328, 0.0003, 0.5235], ["Si", 0.6668, 0.1656, 0.5234], ["Si", 0.8337, 0.5012, 0.5228], ["Si", 0.999, 0.8337, 0.5228], ["Si", 0.9976, 0.3334, 0.5221], ["C", 0.1667, 0.5, 0.5093], ["C", 0.3333, 0.8333, 0.5093], ["C", 0.1667, 1.0, 0.5093], ["C", 0.3333, 0.3333, 0.5093], ["C", 0.5, 0.6667, 0.5093], ["C", 0.5, 0.1667, 0.5093], ["C", 0.6667, 0.5, 0.5093], ["C", 0.8333, 0.8333, 0.5093], ["C", 0.6667, 1.0, 0.5093], ["C", 0.8333, 0.3333, 0.5093], ["C", 0.0, 0.6667, 0.5093], ["C", 0.0, 0.1667, 0.5093], ["Si", 0.1667, 0.5, 0.4696], ["Si", 0.3333, 0.8333, 0.4696], ["Si", 0.1667, 1.0, 0.4696], ["Si", 0.3333, 0.3333, 0.4696], ["Si", 0.5, 0.6667, 0.4696], ["Si", 0.5, 0.1667, 0.4696], ["Si", 0.6667, 0.5, 0.4696], ["Si", 0.8333, 0.8333, 0.4696], ["Si", 0.6667, 1.0, 0.4696], ["Si", 0.8333, 0.3333, 0.4696], ["Si", 0.0, 0.6667, 0.4696], ["Si", 0.0, 0.1667, 0.4696], ["C", 0.1667, 0.6667, 0.4563], ["C", 0.3333, 0.0, 0.4563], ["C", 0.1667, 0.1667, 0.4563], ["C", 0.3333, 0.5, 0.4563], ["C", 0.5, 0.8333, 0.4563], ["C", 0.5, 0.3333, 0.4563], ["C", 0.6667, 0.6667, 0.4563], ["C", 0.8333, 0.0, 0.4563], ["C", 0.6667, 0.1667, 0.4563], ["C", 0.8333, 0.5, 0.4563], ["C", 0.0, 0.8333, 0.4563], ["C", 0.0, 0.3333, 0.4563], ["Si", 0.1667, 0.6667, 0.4167], ["Si", 0.3333, 0.0, 0.4167], ["Si", 0.1667, 0.1667, 0.4167], ["Si", 0.3333, 0.5, 0.4167], ["Si", 0.5, 0.8333, 0.4167], ["Si", 0.5, 0.3333, 0.4167], ["Si", 0.6667, 0.6667, 0.4167], ["Si", 0.8333, 0.0, 0.4167], ["Si", 0.6667, 0.1667, 0.4167], ["Si", 0.8333, 0.5, 0.4167], ["Si", 0.0, 0.8333, 0.4167], ["Si", 0.0, 0.3333, 0.4167], ["C", 1.0, 0.5, 0.4036], ["C", 0.1667, 0.8333, 0.4036], ["C", 0.0, 0.0, 0.4036], ["C", 0.1667, 0.3333, 0.4036], ["C", 0.3333, 0.6667, 0.4036], ["C", 0.3333, 0.1667, 0.4036], ["C", 0.5, 0.5, 0.4036], ["C", 0.6667, 0.8333, 0.4036], ["C", 0.5, 1.0, 0.4036], ["C", 0.6667, 0.3333, 0.4036], ["C", 0.8333, 0.6667, 0.4036], ["C", 0.8333, 0.1667, 0.4036], ["Si", 1.0, 0.5, 0.3639], ["Si", 0.1667, 0.8333, 0.3639], ["Si", 0.0, 0.0, 0.3639], ["Si", 0.1667, 0.3333, 0.3639], ["Si", 0.3333, 0.6667, 0.3639], ["Si", 0.3333, 0.1667, 0.3639], ["Si", 0.5, 0.5, 0.3639], ["Si", 0.6667, 0.8333, 0.3639], ["Si", 0.5, 1.0, 0.3639], ["Si", 0.6667, 0.3333, 0.3639], ["Si", 0.8333, 0.6667, 0.3639], ["Si", 0.8333, 0.1667, 0.3639], ["C", 0.1667, 0.6667, 0.3506], ["C", 0.3333, 0.0, 0.3506], ["C", 0.1667, 0.1667, 0.3506], ["C", 0.3333, 0.5, 0.3506], ["C", 0.5, 0.8333, 0.3506], ["C", 0.5, 0.3333, 0.3506], ["C", 0.6667, 0.6667, 0.3506], ["C", 0.8333, 0.0, 0.3506], ["C", 0.6667, 0.1667, 0.3506], ["C", 0.8333, 0.5, 0.3506], ["C", 0.0, 0.8333, 0.3506], ["C", 0.0, 0.3333, 0.3506], ["H", 0.1667, 0.6667, 0.3282], ["H", 0.3333, 0.0, 0.3282], ["H", 0.1667, 0.1667, 0.3282], ["H", 0.3333, 0.5, 0.3282], ["H", 0.5, 0.8333, 0.3282], ["H", 0.5, 0.3333, 0.3282], ["H", 0.6667, 0.6667, 0.3282], ["H", 0.8333, 0.0, 0.3282], ["H", 0.6667, 0.1667, 0.3282], ["H", 0.8333, 0.5, 0.3282], ["H", 0.0, 0.8333, 0.3282], ["H", 0.0, 0.3333, 0.3282], ["Si", 0.0022, 0.4991, 0.9994], ["Si", 0.1652, 0.8289, 0.9999], ["Si", 0.9993, 0.0028, 0.9964], ["Si", 0.1706, 0.3353, 0.002], ["Si", 0.3365, 0.6687, 0.0022], ["Si", 0.3331, 0.1708, 0.0014], ["Si", 0.5042, 0.4999, 0.001], ["Si", 0.6651, 0.8345, 0.9984], ["Si", 0.4913, 0.996, 0.9994], ["Si", 0.6676, 0.3346, 0.9984], ["Si", 0.8357, 0.6678, 0.9984], ["Si", 0.8275, 0.1652, 0.9994], ["C", 0.167, 0.6645, 0.0134], ["C", 0.3287, 0.9986, 0.0134], ["C", 0.1636, 0.1661, 0.0135], ["C", 0.3381, 0.5016, 0.0141], ["C", 0.5009, 0.8353, 0.0134], ["C", 0.5043, 0.3358, 0.0139], ["C", 0.6691, 0.6684, 0.012], ["C", 0.8323, 0.0002, 0.0119], ["C", 0.6615, 0.1653, 0.0122], ["C", 0.8355, 0.5007, 0.0122], ["C", 0.9996, 0.8346, 0.0116], ["C", 0.9994, 0.332, 0.0126], ["Si", 0.1663, 0.6663, 0.0531], ["Si", 0.3324, 0.9995, 0.0529], ["Si", 0.1651, 0.1657, 0.0529], ["Si", 0.3346, 0.5001, 0.0536], ["Si", 0.5008, 0.8344, 0.053], ["Si", 0.5014, 0.334, 0.0531], ["Si", 0.6676, 0.6672, 0.0525], ["Si", 0.8335, 0.0001, 0.052], ["Si", 0.6653, 0.1663, 0.0523], ["Si", 0.8335, 0.5001, 0.0523], ["Si", 0.9998, 0.834, 0.052], ["Si", 0.9994, 0.3327, 0.0527], ["C", 0.1667, 0.5, 0.066], ["C", 0.3333, 0.8333, 0.066], ["C", 0.1667, 1.0, 0.066], ["C", 0.3333, 0.3333, 0.066], ["C", 0.5, 0.6667, 0.066], ["C", 0.5, 0.1667, 0.066], ["C", 0.6667, 0.5, 0.066], ["C", 0.8333, 0.8333, 0.066], ["C", 0.6667, 1.0, 0.066], ["C", 0.8333, 0.3333, 0.066], ["C", 0.0, 0.6667, 0.066], ["C", 0.0, 0.1667, 0.066], ["Si", 0.1667, 0.5, 0.1057], ["Si", 0.3333, 0.8333, 0.1057], ["Si", 0.1667, 1.0, 0.1057], ["Si", 0.3333, 0.3333, 0.1057], ["Si", 0.5, 0.6667, 0.1057], ["Si", 0.5, 0.1667, 0.1057], ["Si", 0.6667, 0.5, 0.1057], ["Si", 0.8333, 0.8333, 0.1057], ["Si", 0.6667, 1.0, 0.1057], ["Si", 0.8333, 0.3333, 0.1057], ["Si", 0.0, 0.6667, 0.1057], ["Si", 0.0, 0.1667, 0.1057], ["C", 0.1667, 0.6667, 0.119], ["C", 0.3333, 0.0, 0.119], ["C", 0.1667, 0.1667, 0.119], ["C", 0.3333, 0.5, 0.119], ["C", 0.5, 0.8333, 0.119], ["C", 0.5, 0.3333, 0.119], ["C", 0.6667, 0.6667, 0.119], ["C", 0.8333, 0.0, 0.119], ["C", 0.6667, 0.1667, 0.119], ["C", 0.8333, 0.5, 0.119], ["C", 0.0, 0.8333, 0.119], ["C", 0.0, 0.3333, 0.119], ["Si", 0.1667, 0.6667, 0.1586], ["Si", 0.3333, 0.0, 0.1586], ["Si", 0.1667, 0.1667, 0.1586], ["Si", 0.3333, 0.5, 0.1586], ["Si", 0.5, 0.8333, 0.1586], ["Si", 0.5, 0.3333, 0.1586], ["Si", 0.6667, 0.6667, 0.1586], ["Si", 0.8333, 0.0, 0.1586], ["Si", 0.6667, 0.1667, 0.1586], ["Si", 0.8333, 0.5, 0.1586], ["Si", 0.0, 0.8333, 0.1586], ["Si", 0.0, 0.3333, 0.1586], ["C", 1.0, 0.5, 0.1717], ["C", 0.1667, 0.8333, 0.1717], ["C", 0.0, 0.0, 0.1717], ["C", 0.1667, 0.3333, 0.1717], ["C", 0.3333, 0.6667, 0.1717], ["C", 0.3333, 0.1667, 0.1717], ["C", 0.5, 0.5, 0.1717], ["C", 0.6667, 0.8333, 0.1717], ["C", 0.5, 1.0, 0.1717], ["C", 0.6667, 0.3333, 0.1717], ["C", 0.8333, 0.6667, 0.1717], ["C", 0.8333, 0.1667, 0.1717], ["Si", 1.0, 0.5, 0.2114], ["Si", 0.1667, 0.8333, 0.2114], ["Si", 0.0, 0.0, 0.2114], ["Si", 0.1667, 0.3333, 0.2114], ["Si", 0.3333, 0.6667, 0.2114], ["Si", 0.3333, 0.1667, 0.2114], ["Si", 0.5, 0.5, 0.2114], ["Si", 0.6667, 0.8333, 0.2114], ["Si", 0.5, 1.0, 0.2114], ["Si", 0.6667, 0.3333, 0.2114], ["Si", 0.8333, 0.6667, 0.2114], ["Si", 0.8333, 0.1667, 0.2114], ["C", 0.1667, 0.6667, 0.2247], ["C", 0.3333, 0.0, 0.2247], ["C", 0.1667, 0.1667, 0.2247], ["C", 0.3333, 0.5, 0.2247], ["C", 0.5, 0.8333, 0.2247], ["C", 0.5, 0.3333, 0.2247], ["C", 0.6667, 0.6667, 0.2247], ["C", 0.8333, 0.0, 0.2247], ["C", 0.6667, 0.1667, 0.2247], ["C", 0.8333, 0.5, 0.2247], ["C", 0.0, 0.8333, 0.2247], ["C", 0.0, 0.3333, 0.2247], ["H", 0.1667, 0.6667, 0.2471], ["H", 0.3333, 0.0, 0.2471], ["H", 0.1667, 0.1667, 0.2471], ["H", 0.3333, 0.5, 0.2471], ["H", 0.5, 0.8333, 0.2471], ["H", 0.5, 0.3333, 0.2471], ["H", 0.6667, 0.6667, 0.2471], ["H", 0.8333, 0.0, 0.2471], ["H", 0.6667, 0.1667, 0.2471], ["H", 0.8333, 0.5, 0.2471], ["H", 0.0, 0.8333, 0.2471], ["H", 0.0, 0.3333, 0.2471], ["Al", 0.5154, 0.4985, 0.7518], ["O", 0.8217, 0.6824, 0.6104], ["O", 0.0266, 0.2622, 0.7778], ["O", 0.163, 0.8408, 0.6092], ["O", 0.7761, 0.0384, 0.9119], ["Al", 0.6261, 0.5467, 0.6824], ["La", 0.9874, 0.749, 0.8713], ["O", 0.165, 0.8104, 0.9654], ["O", 0.4128, 0.9197, 0.9021], ["O", 0.1098, 0.7823, 0.7834], ["N", 0.0956, 0.5885, 0.8686], ["O", 0.8229, 0.218, 0.6828], ["La", 0.6324, 0.4289, 0.8823], ["O", 0.265, 0.1576, 0.7838], ["O", 0.9235, 0.4446, 0.7243], ["La", 0.0046, 0.2141, 0.9369], ["La", 0.7093, 0.9789, 0.6598], ["O", 0.351, 0.716, 0.7614], ["O", 0.3191, 0.5402, 0.9179], ["O", 0.3307, 0.1437, 0.7311], ["O", 0.7461, 0.6953, 0.8828], ["O", 0.304, 0.388, 0.7474], ["La", 0.7957, 0.8274, 0.9292], ["La", 0.4173, 0.6876, 0.7064], ["N", 0.7438, 0.2709, 0.8768], ["Al", 0.3229, 0.9962, 0.6239], ["O", 0.3196, 0.6536, 0.6077], ["La", 0.827, 0.5741, 0.7819], ["O", 0.2166, 0.4737, 0.8203], ["N", 0.5753, 0.3813, 0.6632], ["O", 0.8022, 0.1571, 0.7411], ["Al", 0.4947, 0.3269, 0.9485], ["La", 0.9677, 0.2515, 0.8234], ["La", 0.1861, 0.2916, 0.6289], ["O", 0.4446, 0.7747, 0.658], ["Al", 0.938, 0.4264, 0.8861], ["O", 0.8822, 0.7289, 0.8248], ["La", 0.3997, 0.1661, 0.6836], ["N", 0.0135, 0.2932, 0.8867], ["N", 0.7162, 0.7194, 0.6635], ["Al", 0.8481, 0.5052, 0.9495], ["N", 0.4758, 0.9744, 0.6124], ["Al", 0.5056, 0.761, 0.7834], ["N", 0.5815, 0.5857, 0.7171], ["N", 0.3396, 0.1926, 0.9668], ["Al", 0.8963, 0.0848, 0.7657], ["O", 0.8379, 0.6582, 0.9631], ["O", 0.8514, 0.1827, 0.6135], ["Al", 0.3469, 0.5105, 0.9526], ["Al", 0.6564, 0.6665, 0.6267], ["Al", 0.9995, 0.6166, 0.7073], ["N", 0.6709, 0.3364, 0.6099], ["Al", 0.511, 0.213, 0.7482], ["O", 0.9518, 0.7236, 0.7285], ["La", 0.1968, 0.6896, 0.8201], ["O", 0.1921, 0.3614, 0.9672], ["O", 0.4677, 0.9771, 0.9652], ["N", 0.6708, 0.3485, 0.9612], ["O", 0.9982, 0.4993, 0.9644], ["N", 0.4964, 0.4971, 0.6122], ["Al", 0.6212, 0.0051, 0.7417], ["O", 0.8901, 0.5249, 0.9127], ["La", 0.7072, 0.8095, 0.8318], ["La", 0.6131, 0.116, 0.9311], ["La", 0.2454, 0.4673, 0.8708], ["O", 0.0112, 0.517, 0.6104], ["La", 0.049, 0.2275, 0.6977], ["O", 0.6065, 0.2304, 0.7159], ["La", 0.2567, 0.7243, 0.928], ["O", 0.9157, 0.0003, 0.6795], ["O", 0.017, 0.0218, 0.6116], ["N", 0.4769, 0.8145, 0.8208], ["La", 0.2365, 0.8698, 0.7442], ["O", 0.7575, 0.032, 0.8517], ["N", 0.5839, 0.3812, 0.7672], ["O", 0.6577, 0.8266, 0.9644], ["O", 0.1268, 0.418, 0.6595], ["O", 0.213, 0.2097, 0.6697], ["N", 0.0208, 0.0642, 0.7402], ["La", 0.1223, 0.4846, 0.7601], ["O", 0.9699, 0.4823, 0.7956], ["La", 0.2123, 0.0108, 0.9392], ["N", 0.1959, 0.684, 0.7088], ["La", 0.3789, 0.3828, 0.8073], ["O", 0.3419, 0.659, 0.9675], ["Al", 0.214, 0.1903, 0.751], ["O", 0.6018, 0.9232, 0.7082], ["N", 0.5543, 0.6167, 0.7849], ["La", 0.4925, 0.9856, 0.8542], ["La", 0.8289, 0.3794, 0.6441], ["O", 0.4353, 0.3915, 0.8547], ["N", 0.6482, 0.8242, 0.612], ["O", 0.8172, 0.171, 0.9651], ["O", 0.4902, 0.0387, 0.7566], ["Al", 0.4739, 0.8062, 0.6215], ["Al", 0.8212, 0.1457, 0.8811], ["O", 0.6687, 0.9022, 0.7631], ["La", 0.2534, 0.1384, 0.8726], ["N", 0.2391, 0.9443, 0.8456], ["Al", 0.5247, 0.3488, 0.6256], ["O", 0.9569, 0.6195, 0.6708], ["La", 0.981, 0.8521, 0.6483], ["N", 0.3478, 0.1767, 0.6133], ["O", 0.054, 0.9546, 0.899], ["N", 0.0009, 0.0084, 0.9601], ["N", 0.4574, 0.2608, 0.9117], ["O", 0.2558, 0.9445, 0.6584], ["Al", 0.7845, 0.2716, 0.7156], ["O", 0.1406, 0.1878, 0.8374], ["La", 0.815, 0.8322, 0.7203], ["La", 0.1817, 0.6586, 0.6512], ["La", 0.0883, 0.9711, 0.8079], ["O", 0.4955, 0.493, 0.9641], ["O", 0.8816, 0.0077, 0.8008]]}, "structure_after_r2scan": {"lattice_angstrom": [[9.228, 5.328, 0.0], [-9.228, 5.328, 0.0], [0.0, 0.0, 47.636]], "sites_fractional": [["Si", 0.0003, 0.5035, 0.5766], ["Si", 0.162, 0.8316, 0.5742], ["Si", 0.997, 0.9996, 0.5776], ["Si", 0.1636, 0.3334, 0.5657], ["Si", 0.3267, 0.6637, 0.5732], ["Si", 0.3382, 0.1687, 0.5765], ["Si", 0.4992, 0.4966, 0.576], ["Si", 0.6646, 0.8318, 0.5764], ["Si", 0.4984, 0.9989, 0.5765], ["Si", 0.6686, 0.3323, 0.5748], ["Si", 0.8304, 0.6666, 0.5756], ["Si", 0.8318, 0.1652, 0.5787], ["C", 0.1632, 0.6662, 0.5614], ["C", 0.3313, 0.9999, 0.5623], ["C", 0.1663, 0.1659, 0.5632], ["C", 0.3329, 0.4994, 0.5613], ["C", 0.4978, 0.8315, 0.562], ["C", 0.4994, 0.3327, 0.5614], ["C", 0.664, 0.6654, 0.5621], ["C", 0.8327, 0.0003, 0.5637], ["C", 0.6671, 0.1636, 0.5626], ["C", 0.8354, 0.5025, 0.5623], ["C", 0.9971, 0.8344, 0.5625], ["C", 0.9963, 0.3335, 0.5627], ["Si", 0.1655, 0.667, 0.5221], ["Si", 0.334, 0.0006, 0.5228], ["Si", 0.1667, 0.1654, 0.5219], ["Si", 0.3347, 0.5007, 0.5212], ["Si", 0.5001, 0.8339, 0.5226], ["Si", 0.5003, 0.333, 0.5225], ["Si", 0.6664, 0.6661, 0.5228], ["Si", 0.8324, 0.9994, 0.5235], ["Si", 0.6665, 0.165, 0.5232], ["Si", 0.8341, 0.5012, 0.5228], ["Si", 0.9985, 0.8332, 0.5228], ["Si", 0.9977, 0.3332, 0.5219], ["C", 0.1667, 0.5, 0.5093], ["C", 0.3333, 0.8333, 0.5093], ["C", 0.1667, 1.0, 0.5093], ["C", 0.3333, 0.3333, 0.5093], ["C", 0.5, 0.6667, 0.5093], ["C", 0.5, 0.1667, 0.5093], ["C", 0.6667, 0.5, 0.5093], ["C", 0.8333, 0.8333, 0.5093], ["C", 0.6667, 1.0, 0.5093], ["C", 0.8333, 0.3333, 0.5093], ["C", 0.0, 0.6667, 0.5093], ["C", 0.0, 0.1667, 0.5093], ["Si", 0.1667, 0.5, 0.4696], ["Si", 0.3333, 0.8333, 0.4696], ["Si", 0.1667, 1.0, 0.4696], ["Si", 0.3333, 0.3333, 0.4696], ["Si", 0.5, 0.6667, 0.4696], ["Si", 0.5, 0.1667, 0.4696], ["Si", 0.6667, 0.5, 0.4696], ["Si", 0.8333, 0.8333, 0.4696], ["Si", 0.6667, 1.0, 0.4696], ["Si", 0.8333, 0.3333, 0.4696], ["Si", 0.0, 0.6667, 0.4696], ["Si", 0.0, 0.1667, 0.4696], ["C", 0.1667, 0.6667, 0.4563], ["C", 0.3333, 0.0, 0.4563], ["C", 0.1667, 0.1667, 0.4563], ["C", 0.3333, 0.5, 0.4563], ["C", 0.5, 0.8333, 0.4563], ["C", 0.5, 0.3333, 0.4563], ["C", 0.6667, 0.6667, 0.4563], ["C", 0.8333, 0.0, 0.4563], ["C", 0.6667, 0.1667, 0.4563], ["C", 0.8333, 0.5, 0.4563], ["C", 0.0, 0.8333, 0.4563], ["C", 0.0, 0.3333, 0.4563], ["Si", 0.1667, 0.6667, 0.4167], ["Si", 0.3333, 0.0, 0.4167], ["Si", 0.1667, 0.1667, 0.4167], ["Si", 0.3333, 0.5, 0.4167], ["Si", 0.5, 0.8333, 0.4167], ["Si", 0.5, 0.3333, 0.4167], ["Si", 0.6667, 0.6667, 0.4167], ["Si", 0.8333, 0.0, 0.4167], ["Si", 0.6667, 0.1667, 0.4167], ["Si", 0.8333, 0.5, 0.4167], ["Si", 0.0, 0.8333, 0.4167], ["Si", 0.0, 0.3333, 0.4167], ["C", 1.0, 0.5, 0.4036], ["C", 0.1667, 0.8333, 0.4036], ["C", 0.0, 0.0, 0.4036], ["C", 0.1667, 0.3333, 0.4036], ["C", 0.3333, 0.6667, 0.4036], ["C", 0.3333, 0.1667, 0.4036], ["C", 0.5, 0.5, 0.4036], ["C", 0.6667, 0.8333, 0.4036], ["C", 0.5, 1.0, 0.4036], ["C", 0.6667, 0.3333, 0.4036], ["C", 0.8333, 0.6667, 0.4036], ["C", 0.8333, 0.1667, 0.4036], ["Si", 1.0, 0.5, 0.3639], ["Si", 0.1667, 0.8333, 0.3639], ["Si", 0.0, 0.0, 0.3639], ["Si", 0.1667, 0.3333, 0.3639], ["Si", 0.3333, 0.6667, 0.3639], ["Si", 0.3333, 0.1667, 0.3639], ["Si", 0.5, 0.5, 0.3639], ["Si", 0.6667, 0.8333, 0.3639], ["Si", 0.5, 1.0, 0.3639], ["Si", 0.6667, 0.3333, 0.3639], ["Si", 0.8333, 0.6667, 0.3639], ["Si", 0.8333, 0.1667, 0.3639], ["C", 0.1667, 0.6667, 0.3506], ["C", 0.3333, 0.0, 0.3506], ["C", 0.1667, 0.1667, 0.3506], ["C", 0.3333, 0.5, 0.3506], ["C", 0.5, 0.8333, 0.3506], ["C", 0.5, 0.3333, 0.3506], ["C", 0.6667, 0.6667, 0.3506], ["C", 0.8333, 0.0, 0.3506], ["C", 0.6667, 0.1667, 0.3506], ["C", 0.8333, 0.5, 0.3506], ["C", 0.0, 0.8333, 0.3506], ["C", 0.0, 0.3333, 0.3506], ["H", 0.1667, 0.6667, 0.3282], ["H", 0.3333, 0.0, 0.3282], ["H", 0.1667, 0.1667, 0.3282], ["H", 0.3333, 0.5, 0.3282], ["H", 0.5, 0.8333, 0.3282], ["H", 0.5, 0.3333, 0.3282], ["H", 0.6667, 0.6667, 0.3282], ["H", 0.8333, 0.0, 0.3282], ["H", 0.6667, 0.1667, 0.3282], ["H", 0.8333, 0.5, 0.3282], ["H", 0.0, 0.8333, 0.3282], ["H", 0.0, 0.3333, 0.3282], ["Si", 0.0036, 0.499, 0.0003], ["Si", 0.1656, 0.8273, 0.0004], ["Si", 0.0006, 0.0002, 0.9969], ["Si", 0.1701, 0.3347, 0.0023], ["Si", 0.3366, 0.6684, 0.0019], ["Si", 0.3335, 0.1704, 0.0013], ["Si", 0.5044, 0.4997, 0.0013], ["Si", 0.6662, 0.8341, 0.9987], ["Si", 0.4935, 0.997, 0.0002], ["Si", 0.6688, 0.3339, 0.9986], ["Si", 0.8362, 0.6666, 0.9991], ["Si", 0.8311, 0.1654, 0.9995], ["C", 0.1682, 0.664, 0.0139], ["C", 0.3293, 0.9984, 0.0136], ["C", 0.1644, 0.1658, 0.0137], ["C", 0.3383, 0.5016, 0.0142], ["C", 0.5014, 0.8345, 0.0134], ["C", 0.5048, 0.3353, 0.0138], ["C", 0.6696, 0.6676, 0.0122], ["C", 0.8336, 0.9997, 0.0121], ["C", 0.6646, 0.1657, 0.0124], ["C", 0.8358, 0.5, 0.0127], ["C", 0.0004, 0.833, 0.0121], ["C", 0.0002, 0.332, 0.0131], ["Si", 0.1667, 0.6662, 0.0532], ["Si", 0.3321, 0.9995, 0.0529], ["Si", 0.1652, 0.1655, 0.0528], ["Si", 0.3347, 0.5002, 0.0535], ["Si", 0.5007, 0.834, 0.0529], ["Si", 0.5014, 0.3338, 0.0531], ["Si", 0.6676, 0.667, 0.0525], ["Si", 0.8336, 0.9999, 0.052], ["Si", 0.6661, 0.1665, 0.0523], ["Si", 0.8335, 0.4998, 0.0525], ["Si", 0.9999, 0.8336, 0.0522], ["Si", 0.9995, 0.3326, 0.0528], ["C", 0.1667, 0.5, 0.066], ["C", 0.3333, 0.8333, 0.066], ["C", 0.1667, 1.0, 0.066], ["C", 0.3333, 0.3333, 0.066], ["C", 0.5, 0.6667, 0.066], ["C", 0.5, 0.1667, 0.066], ["C", 0.6667, 0.5, 0.066], ["C", 0.8333, 0.8333, 0.066], ["C", 0.6667, 1.0, 0.066], ["C", 0.8333, 0.3333, 0.066], ["C", 0.0, 0.6667, 0.066], ["C", 0.0, 0.1667, 0.066], ["Si", 0.1667, 0.5, 0.1057], ["Si", 0.3333, 0.8333, 0.1057], ["Si", 0.1667, 1.0, 0.1057], ["Si", 0.3333, 0.3333, 0.1057], ["Si", 0.5, 0.6667, 0.1057], ["Si", 0.5, 0.1667, 0.1057], ["Si", 0.6667, 0.5, 0.1057], ["Si", 0.8333, 0.8333, 0.1057], ["Si", 0.6667, 1.0, 0.1057], ["Si", 0.8333, 0.3333, 0.1057], ["Si", 0.0, 0.6667, 0.1057], ["Si", 0.0, 0.1667, 0.1057], ["C", 0.1667, 0.6667, 0.119], ["C", 0.3333, 0.0, 0.119], ["C", 0.1667, 0.1667, 0.119], ["C", 0.3333, 0.5, 0.119], ["C", 0.5, 0.8333, 0.119], ["C", 0.5, 0.3333, 0.119], ["C", 0.6667, 0.6667, 0.119], ["C", 0.8333, 0.0, 0.119], ["C", 0.6667, 0.1667, 0.119], ["C", 0.8333, 0.5, 0.119], ["C", 0.0, 0.8333, 0.119], ["C", 0.0, 0.3333, 0.119], ["Si", 0.1667, 0.6667, 0.1586], ["Si", 0.3333, 0.0, 0.1586], ["Si", 0.1667, 0.1667, 0.1586], ["Si", 0.3333, 0.5, 0.1586], ["Si", 0.5, 0.8333, 0.1586], ["Si", 0.5, 0.3333, 0.1586], ["Si", 0.6667, 0.6667, 0.1586], ["Si", 0.8333, 0.0, 0.1586], ["Si", 0.6667, 0.1667, 0.1586], ["Si", 0.8333, 0.5, 0.1586], ["Si", 0.0, 0.8333, 0.1586], ["Si", 0.0, 0.3333, 0.1586], ["C", 1.0, 0.5, 0.1717], ["C", 0.1667, 0.8333, 0.1717], ["C", 0.0, 0.0, 0.1717], ["C", 0.1667, 0.3333, 0.1717], ["C", 0.3333, 0.6667, 0.1717], ["C", 0.3333, 0.1667, 0.1717], ["C", 0.5, 0.5, 0.1717], ["C", 0.6667, 0.8333, 0.1717], ["C", 0.5, 1.0, 0.1717], ["C", 0.6667, 0.3333, 0.1717], ["C", 0.8333, 0.6667, 0.1717], ["C", 0.8333, 0.1667, 0.1717], ["Si", 1.0, 0.5, 0.2114], ["Si", 0.1667, 0.8333, 0.2114], ["Si", 0.0, 0.0, 0.2114], ["Si", 0.1667, 0.3333, 0.2114], ["Si", 0.3333, 0.6667, 0.2114], ["Si", 0.3333, 0.1667, 0.2114], ["Si", 0.5, 0.5, 0.2114], ["Si", 0.6667, 0.8333, 0.2114], ["Si", 0.5, 1.0, 0.2114], ["Si", 0.6667, 0.3333, 0.2114], ["Si", 0.8333, 0.6667, 0.2114], ["Si", 0.8333, 0.1667, 0.2114], ["C", 0.1667, 0.6667, 0.2247], ["C", 0.3333, 0.0, 0.2247], ["C", 0.1667, 0.1667, 0.2247], ["C", 0.3333, 0.5, 0.2247], ["C", 0.5, 0.8333, 0.2247], ["C", 0.5, 0.3333, 0.2247], ["C", 0.6667, 0.6667, 0.2247], ["C", 0.8333, 0.0, 0.2247], ["C", 0.6667, 0.1667, 0.2247], ["C", 0.8333, 0.5, 0.2247], ["C", 0.0, 0.8333, 0.2247], ["C", 0.0, 0.3333, 0.2247], ["H", 0.1667, 0.6667, 0.2471], ["H", 0.3333, 0.0, 0.2471], ["H", 0.1667, 0.1667, 0.2471], ["H", 0.3333, 0.5, 0.2471], ["H", 0.5, 0.8333, 0.2471], ["H", 0.5, 0.3333, 0.2471], ["H", 0.6667, 0.6667, 0.2471], ["H", 0.8333, 0.0, 0.2471], ["H", 0.6667, 0.1667, 0.2471], ["H", 0.8333, 0.5, 0.2471], ["H", 0.0, 0.8333, 0.2471], ["H", 0.0, 0.3333, 0.2471], ["Al", 0.5142, 0.472, 0.7504], ["O", 0.8213, 0.6786, 0.6102], ["O", 0.9881, 0.233, 0.7763], ["O", 0.1599, 0.8344, 0.6089], ["O", 0.7806, 0.0319, 0.9123], ["Al", 0.6236, 0.523, 0.6809], ["La", 0.9997, 0.7449, 0.8719], ["O", 0.1649, 0.8066, 0.966], ["O", 0.3959, 0.9041, 0.9053], ["O", 0.1034, 0.768, 0.7843], ["N", 0.1067, 0.5828, 0.8705], ["O", 0.8239, 0.1946, 0.6802], ["La", 0.6401, 0.4277, 0.8831], ["O", 0.2681, 0.1409, 0.7846], ["O", 0.9289, 0.4083, 0.723], ["La", 0.0162, 0.2015, 0.9363], ["La", 0.7023, 0.9488, 0.6621], ["O", 0.336, 0.7011, 0.7707], ["O", 0.3073, 0.5235, 0.9183], ["O", 0.33, 0.1166, 0.7315], ["O", 0.7524, 0.6964, 0.884], ["O", 0.2863, 0.3532, 0.7456], ["La", 0.8039, 0.8238, 0.9307], ["La", 0.393, 0.6282, 0.699], ["N", 0.75, 0.2702, 0.8817], ["Al", 0.3196, 0.9893, 0.6232], ["O", 0.3201, 0.6527, 0.6075], ["La", 0.83, 0.5599, 0.7823], ["O", 0.212, 0.4511, 0.8182], ["N", 0.5632, 0.3563, 0.6622], ["O", 0.7968, 0.1149, 0.7351], ["Al", 0.4981, 0.3283, 0.9488], ["La", 0.9678, 0.2331, 0.8235], ["La", 0.1988, 0.2945, 0.6318], ["O", 0.4422, 0.7744, 0.657], ["Al", 0.9468, 0.4217, 0.8874], ["O", 0.8826, 0.7107, 0.8267], ["La", 0.3917, 0.1471, 0.6837], ["N", 0.0183, 0.2863, 0.8865], ["N", 0.7062, 0.698, 0.6632], ["Al", 0.8513, 0.5036, 0.9503], ["N", 0.4756, 0.9736, 0.6122], ["Al", 0.5049, 0.739, 0.7866], ["N", 0.5703, 0.551, 0.7153], ["N", 0.3417, 0.1929, 0.9666], ["Al", 0.881, 0.0471, 0.7674], ["O", 0.8381, 0.6549, 0.9638], ["O", 0.8513, 0.1825, 0.6126], ["Al", 0.3449, 0.5071, 0.953], ["Al", 0.653, 0.6571, 0.626], ["Al", 0.9977, 0.5862, 0.7088], ["N", 0.6696, 0.334, 0.6093], ["Al", 0.5153, 0.1909, 0.747], ["O", 0.9327, 0.6765, 0.731], ["La", 0.1955, 0.6698, 0.819], ["O", 0.1887, 0.3599, 0.9678], ["O", 0.4718, 0.986, 0.9663], ["N", 0.6732, 0.3478, 0.9614], ["O", 0.0014, 0.5013, 0.9654], ["N", 0.4929, 0.4885, 0.6121], ["Al", 0.6177, 0.9688, 0.7403], ["O", 0.91, 0.5319, 0.9142], ["La", 0.7167, 0.8028, 0.8372], ["La", 0.6214, 0.1099, 0.9325], ["La", 0.2515, 0.4579, 0.8703], ["O", 0.0115, 0.5067, 0.6108], ["La", 0.0374, 0.191, 0.7022], ["O", 0.6066, 0.2109, 0.7139], ["La", 0.2251, 0.6933, 0.9277], ["O", 0.9076, 0.9656, 0.6829], ["O", 0.0123, 0.0142, 0.6119], ["N", 0.4826, 0.7844, 0.8254], ["La", 0.241, 0.8447, 0.7457], ["O", 0.7589, 0.0305, 0.8527], ["N", 0.5822, 0.3577, 0.7665], ["O", 0.6599, 0.8255, 0.9647], ["O", 0.1944, 0.448, 0.6644], ["O", 0.1938, 0.1781, 0.6703], ["N", 0.0157, 0.0312, 0.7432], ["La", 0.1253, 0.4607, 0.7604], ["O", 0.9728, 0.4715, 0.7962], ["La", 0.2287, 0.0076, 0.9396], ["N", 0.1957, 0.66, 0.7126], ["La", 0.3845, 0.368, 0.8069], ["O", 0.3391, 0.6558, 0.9672], ["Al", 0.2119, 0.1589, 0.7515], ["O", 0.589, 0.8649, 0.7096], ["N", 0.5472, 0.593, 0.7814], ["La", 0.4776, 0.9523, 0.8575], ["La", 0.8186, 0.3562, 0.6428], ["O", 0.4486, 0.3862, 0.8537], ["N", 0.647, 0.8178, 0.6124], ["O", 0.8292, 0.1739, 0.965], ["O", 0.4971, 0.0174, 0.7547], ["Al", 0.4746, 0.8064, 0.6206], ["Al", 0.8242, 0.1426, 0.8821], ["O", 0.6744, 0.8913, 0.7665], ["La", 0.2633, 0.1329, 0.8729], ["N", 0.2402, 0.9297, 0.8472], ["Al", 0.5198, 0.3378, 0.6247], ["O", 0.9557, 0.595, 0.6724], ["La", 0.9814, 0.848, 0.6478], ["N", 0.3437, 0.1697, 0.6131], ["O", 0.0645, 0.9527, 0.8999], ["N", 0.0052, 0.0016, 0.9607], ["N", 0.4591, 0.2682, 0.9119], ["O", 0.2512, 0.9293, 0.6577], ["Al", 0.7814, 0.2425, 0.7135], ["O", 0.1465, 0.1767, 0.8381], ["La", 0.7989, 0.793, 0.7214], ["La", 0.1784, 0.6553, 0.6499], ["La", 0.0895, 0.9554, 0.8086], ["O", 0.4949, 0.492, 0.9645], ["O", 0.8847, 0.9872, 0.8034]]}, "definitions": "The barrier for holes is the channel's valence edge less the insulator's, and that for electrons is the insulator's conduction edge less the channel's. By our own rule, the glass's valence edge passes over one filled level for every 20 anions, which in oxides usually puts it 0.2 to 0.7 eV under the highest, and with nitrogen can put it further. Its conduction edge passes over up to as many empty levels that are spread over fewer than ten atoms.", "run_times": ["r²SCAN and HSE06 on the channel's crystal (8 atoms): 8 s on 16 vCPUs (Intel Xeon).", "melt, quench and vibrations of the glass with PET-MAD, 6 runs (104 atoms): 1,958 to 2,063 s each on 4 vCPUs (AMD EPYC).", "r²SCAN relaxation of the glass in the DFT code, 6 runs (104 atoms): 198 to 858 s each on 16 vCPUs (AMD EPYC, Intel Xeon).", "levels of the glass in the DFT code, once with HSE06 and twice with dielectric-dependent PBE0, 6 runs (104 atoms): 335 to 653 s each on 16 vCPUs (AMD EPYC, Intel Xeon).", "melt and quench of the insulator on the channel with PET-MAD, 10 runs (282 atoms): 725 to 1,823 s each on 16 vCPUs (AMD EPYC, Intel Xeon).", "r²SCAN relaxation of the stack in the DFT code, 10 runs (378 atoms): 339 to 571 s each on 16 vCPUs (AMD EPYC, Intel Xeon)."]}